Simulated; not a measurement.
{"formula": "ScFeP", "space_group": "P-62m", "property": "relaxed structure and formation energy", "method": {"name": "r²SCAN", "program": "dft", "known_error": "On magnetic metals in our tests, it missed measured formation enthalpies by 0.08 eV per atom and volumes by 2% on average. Its competing phases and elements may have used any of our builds. Put on one zero, their energies agreed within 0.13 meV per atom in nine of ten, but about one magnetic run in fifty ended in another state."}, "notes": ["A learned potential took the relaxation's first steps, and DFT finished it. No distortion of lower symmetry was looked for, except any that an order of spins or orbitals brings, so the crystal may be unstable against one.", "The hull is built from a list of measured and predicted phases of these elements, in the same method. Most of those were relaxed by a learned potential and then loosely by DFT, which in a few left the potential's cell as it was.", "In our tests the cohesive energies of 22 transition metals missed by 0.4 eV per atom on average, and a compound carries its elements' errors in proportion.", "The states at the Fermi level are averaged over about 0.1 eV.", "A label such as P1 counts that element's sites, in the structure's order.", "r²SCAN puts the magnetic metals Cr, Fe and Co too low in energy beside many of their compounds, so one that has been made can seem unstable, most of all where that element is among its competing phases. In our tests, the formation energies of CoSb, Co₂P, Zr₂Co, HfCo₂, FeGe, FeSi and Cr₃Si lay about 0.1 to 0.2 eV per atom above measured ones, but those of Pt's alloys with Cr or Fe (CrPt₃, FePt, FePt₃ and Fe₃Pt) lay about as far below.", "A non-collinear magnetic order, of which none was calculated, may be lower.", "r²SCAN can give a metal moments that are too large, or that the real one lacks, and can choose the wrong order."], "caution": "Some of these results are doubtful; see the notes after them.", "values": {"formation_energy_eV_per_atom": -1.022, "energy_above_hull_meV_per_atom": 106, "cohesive_energy_eV_per_atom": 5.05, "band_gap_eV": 0.0, "states_at_fermi_level_per_eV_per_atom": 0.37, "unenhanced_sommerfeld_coefficient_mJ_per_K2_per_mol_of_atoms": 0.87, "density_g_per_cm3": 5.16, "volume_Å3_per_atom": 14.14, "magnetic_order": "ferrimagnetic", "kind_of_order_is_decided_in_this_method": true, "net_moment_μB_per_formula_unit": 0.48, "dimensions_of_bonding": 3, "is_polar": false, "nearest_neighbours_Å": {"Fe–P": 2.37, "Sc–P": 2.63}, "neighbours": {"Sc": "5 P (1 at 2.63 and 4 at 2.64 Å), 6 Fe (2 at 2.86 and 4 at 2.89 Å) and 4 Sc at 3.38 Å", "Fe": "4 P (2 at 2.37 and 2 at 2.49 Å), 2 Fe at 2.72 Å and 6 Sc (2 at 2.86 and 4 at 2.89 Å) [FeP₄ tetrahedron, angles 97 to 116°]", "P1": "6 Fe at 2.37 Å and 3 Sc at 2.63 Å [PFe₆Sc₃ tricapped trigonal prism]", "P2": "3 Fe at 2.49 Å and 6 Sc at 2.64 Å"}, "lowest_mixture_of_other_formulas": [{"formula": "ScP", "space_group": "Fm-3m", "share_of_atoms": 0.667, "formation_energy_eV_per_atom": -1.693, "structure_is_from": "the Materials Project"}, {"formula": "Fe", "share_of_atoms": 0.333}], "energy_above_that_mixture_meV_per_atom": 106}, "structure": {"cell": {"a": 6.441, "c": 3.543}, "sites": [["Sc", "3f", 0.4079, 0, 0], ["Fe", "3g", 0.7563, 0, 0.5], ["P", "1a", 0, 0, 0], ["P", "2d", "1/3", "2/3", 0.5]], "relaxed_in": "r²SCAN", "before_relaxation": {"source": "a calculated one from the Alexandria database", "space_group": "P-62m", "cell": {"a": 6.311, "c": 3.569}, "sites": [["Sc", "3f", 0.4135, 0, 0], ["Fe", "3g", 0.7629, 0, 0.5], ["P", "1a", 0, 0, 0], ["P", "2d", "1/3", "2/3", 0.5]]}}, "notes_on_the_results": {"notes": ["Through its 5 P, Sc shares edges with 6 Sc and 6 Fe, and corners with 10 Sc (Sc–P–Sc 120 to 137°) and 6 Fe. Through its 4 P, Fe shares edges with 6 Sc and 2 Fe, and corners with 6 Sc and 10 Fe (Fe–P–Fe 97 to 141°).", "The formation energy is relative to hcp Sc (ferromagnetic in r²SCAN, unlike the real metal; the moments lower that metal by about 40 meV per Sc atom), ferromagnetic bcc Fe and black P (measured enthalpies usually start from red P or else from white P, which lies higher).", "Another structure of this formula, one built by analogy with a form of ScNiP, in space group Pnma, lies 44 meV per atom below the crystal. That structure has a formation energy of −1.066 eV per atom and 14.5 Å³ per atom, and is listed with 12 atoms in its primitive cell. On its own mesh of k-points, that structure's gap is zero in r²SCAN (a full calculation may find another magnetic order, and a gap that differs by about 1 eV).", "The relaxed crystal is itself among the listed phases, one built by analogy with a form of ScRuP.", "In its magnetic order, a distortion shifts atoms by up to 0.01 Å, which is averaged out in the structure that is given."]}, "run_times": {"relaxation_and_ground_state": ["The learned potential PET-OMat, first guess at the structure, which DFT may not use (9 atoms): 9 s on 4 vCPUs (AMD EPYC).", "r²SCAN single point, 8 runs (9 atoms): from 9 s (112 k-points, spin-polarised) to 39 s (896 k-points, spin-polarised) on 4 vCPUs (AMD EPYC), summing to 3.1 min.", "r²SCAN single point, 11 runs (spin-polarised): from 12 s (18 atoms, 6×6×6 k-mesh, light settings) to 53 s (18 atoms, 448 k-points) on 16 vCPUs (AMD EPYC), summing to 4.3 min.", "r²SCAN relaxation, 3 runs (spin-polarised, 6 steps): from 15 s (9 atoms, 396 k-points) to 47 s (18 atoms, 150 k-points) on 16 vCPUs (AMD EPYC), summing to 92 s.", "r²SCAN single point, 2 runs (9 atoms, spin-polarised, light settings): 48 s (396 k-points) and 55 s (432 k-points) on 4 vCPUs (AMD EPYC).", "r²SCAN single point (18 atoms, 198 k-points, spin-polarised, light settings): 35 s on 16 vCPUs (AMD EPYC).", "r²SCAN single point with band energies (9 atoms, 896 k-points, bands at 289 k-points, spin-polarised): 37 s on 16 vCPUs (AMD EPYC).", "Together these used 2.2 vCPU-hours."]}}